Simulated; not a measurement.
{"step": "Ni(EtCp)2* + H* → Ni(EtCp)* + EtCpH*", "abbreviations": {"EtCpH": "1-ethylcyclopentadiene, C7H10", "EtCp": "ethylcyclopentadienyl, C7H9"}, "face": "Ni(111)", "about": "Part of a network of reactions for the thermal atomic layer deposition of Ni on itself. The slab was cut from the crystal at rev-vdW-DF2's lattice (a = 3.497 Å), and is 6.1 Å thick, with its lowest 50% of atoms held. It's a magnet in rev-vdW-DF2, with up to 0.7 μB on an atom, and the learned potentials that proposed its structures take no spin. In rev-vdW-DF2's tests of this slab with Cl, CO and an adatom, a finer k-mesh than the energies' moved an energy of adsorption by up to 0.01 eV (0.8%), a wider cell (where the site was the same) by 0.007 eV (0.4%), and more held layers by 0.01 eV (0.6%), where the percentages are of those energies' mean size. r²SCAN+rVV10 makes the clean slab a stronger magnet than rev-vdW-DF2 does (0.81 μB an atom against 0.65), and can stand apart on it: counted from CH₄ and H₂, it puts a C atom 0.48 eV higher, against at most 0.13 on the pure metals without spin.", "method": "Plane-wave PAW DFT in our DFT code. rev-vdW-DF2 made the structures and vibrations, from starts that learned potentials proposed, and r²SCAN+rVV10, optB88-vdW and RPBE are single points on those structures. optB88-vdW is close kin to rev-vdW-DF2, so their agreement shows little, and RPBE has no dispersion, so it binds large fragments too weakly. A star marks what is adsorbed. Each fragment is alone in its cell on a clean face, where a film that grows is crowded and rough. Energies are electronic, with no zero-point energy unless they say so. The slab is Ni100, with its lowest 50 atoms held, in a cell of 1.32 nm² by 25 Å, with a dipole correction. Its k-mesh is 2×2 shifted for structures and 2×2 shifted for energies, which are extrapolated from a Gaussian smearing of 0.2 eV. Each energy had a search for lower electronic states. rev-vdW-DF2's also tested for a magnet, and the other methods have spin only where it found one. Wavenumbers are with the slab held still, so by the reduced mass the stretch of a bond to one of its atoms is too low, by up to about half where that atom is much the lighter. Reactants and products are each at their lowest found, and apart, from runs that aren't among those timed here. For a metal complex that any cycle doses, a whole silane, H2, O2, O3 and N2O, that is only among the forms in which it lands from the gas. Atoms count as bonded within 1.22 times the sum of their covalent radii plus 0.1 Å, and hollows of different stacking aren't told apart.", "search": "The learned potential PET-MAD began 64 scans, and refined the lowest. Another learned potential climbed from 32 copies of the lowest tops. DFT tried 2 of the lowest paths, and a lower one may exist. Moves between sites and conformers are taken to be faster than the step. One calculator jumped between all these structures, which is the likely cause of any warning on its trajectory's energy.", "known_errors": ["Against 15 barriers of small molecules on Ru, Rh, Ir and NiAl, derived from measurements (three are those of functionals that match molecular beams, one of them RPBE), the mean absolute error was 0.41 eV (46% of the mean size) in rev-vdW-DF2, 0.50 (55%) in r²SCAN+rVV10, 0.35 (39%) in optB88-vdW and 0.16 (18%) in RPBE. On average rev-vdW-DF2 put the 7 from the gas 0.56 eV (77%) too low, the 5 splittings on the surface 0.29 eV (31%) too low and the 3 recombinations 0.28 eV (22%) too high. In rev-vdW-DF2, 29 differences between them of over 0.2 eV (0.87 on average) were 58% off, and 86% had the right sign. So rev-vdW-DF2 missed our pass mark (0.2 eV and 25%, with differences under 50% off and 85% right in sign). RPBE met it. Trends between faces are barely tested. No measured case had a halogen, a precursor or a large ligand, or was on Mo or a silicide.", "In all 26 whole reactions that were checked against tabulated enthalpies (of metal halides, carbonyls and RuO₄), all four methods put the way from the gaseous precursor to the film too far uphill, by a mean 1.6 to 1.9 eV a molecule (47% to 57% of the mean size). Their spread doesn't show this error, and how it's shared among the steps is unknown.", "A random 162 steps were searched again on PET-MAD alone, about three times as hard and from another seed. In rev-vdW-DF2 its top was over 0.1 eV lower (about 14% of a typical barrier) in 24, and that much higher in 11. Only 10 of the lower ones were converged saddles that lead to the products, and those were at most 0.5 eV lower.", "As a test of the program alone, VASP made r²SCAN+rVV10 single points on the same structures for 1099 steps of smaller fragments without spin. Its barriers differed from our DFT code's by a mean 0.004 eV (0.6% of their mean size), and by at most 0.03."], "outcome": "On the lowest proposed path DFT couldn't converge this step's saddle, so the barrier is only an estimate, which may be too high or too low. The top is no stationary point: DFT relaxed it with its reacting coordinates held where PET-MAD's path was highest, and with springs on any other bond within the adsorbate that was about to part. Its distances from the slab were held too, as a first relaxation slid away from that point or was otherwise unsound. ", "reaction_energy_eV": {"rev-vdW-DF2": -1.13, "r²SCAN+rVV10": -1.09, "optB88-vdW": -1.18, "RPBE": -0.79, "range": "0.39 eV, 37% of their mean size (0.09 eV without RPBE)", "signs": "agree"}, "in_rev-vdW-DF2": {"apart": {"Ni(EtCp)2*": "C to 1 Ni (×2); C to 3 Ni", "H*": "H to 3 Ni", "Ni(EtCp)*": "Ni to 3 Ni", "EtCpH*": "C to 1 Ni (×4)"}, "at_the_top": {"bonds_to_the_slab_Å": {"C26–Ni(s)": [2.09], "C28–Ni(s)": [1.98], "C30–Ni(s)": [2.09], "C32–Ni(s)": [2.06], "H34–Ni(s)": [1.7, 1.7, 1.72]}, "own_bonds_Å": {"C2–C6": 1.53, "Ni1–C9": 2.17, "C6–C9": 1.5, "Ni1–C10": 2.15, "C9–C10": 1.43, "Ni1–C12": 2.1, "C10–C12": 1.43, "Ni1–C14": 2.1, "C12–C14": 1.44, "Ni1–C16": 2.12, "C9–C16": 1.43, "C14–C16": 1.43, "C18–C22": 1.52, "Ni1–C25": 2.33, "C22–C25": 1.5, "C25–C26": 1.45, "Ni1–C28": 2.3, "C26–C28": 1.48, "Ni1–C30": 2.26, "C28–C30": 1.47, "Ni1–C32": 2.35, "C25–C32": 1.45, "C30–C32": 1.48}, "bader_charge_e": -0.29, "bader_charges_e": {"Ni1": 0.62, "C2": 0.03, "C6": 0.06, "C9": -0.08, "C10": -0.11, "C12": -0.12, "C14": -0.12, "C16": -0.12, "C18": 0.02, "C22": 0.04, "C25": -0.1, "C26": -0.14, "C28": -0.18, "C30": -0.21, "C32": -0.16}, "work_function_eV": {"clean": 5.34, "with_it": 4.0}, "d_band_centre_of_the_bonded_atoms_when_clean_eV": -1.46, "moment_of_the_cell_μB": {"clean": 64.57, "with_it": 61.44}, "largest_move_of_a_slab_atom_Å": 0.14, "wavenumbers_cm-1": "37i 24i 43 55 59 68 77 82 90 107 121 129 158 193 217 219 234 250 254 299 306 323 342 410 415 422 465 568 572 590 625 712 719 745 755 758 765 770 777 813 822 849 855 860 873 885 911 922 946 963 964 998 1007 1028 1031 1036 1038 1040 1049 1125 1131 1171 1190 1206 1214 1242 1250 1262 1263 1286 1320 1327 1340 1356 1362 1384 1387 1398 1421 1433 1435 1439 1447 1453 2642 2901 2904 2933 2935 2936 2975 2991 3009 3012 3013 3056 3088 3098 3127 3133 3140 3151", "structure_Å": "Ni1 0.00 0.00 4.01; C2 -0.61 3.75 3.64; H3 0.31 4.08 4.15; H4 -1.15 4.65 3.31; H5 -0.30 3.22 2.73; C6 -1.50 2.90 4.55; H7 -1.84 3.52 5.39; H8 -2.41 2.60 4.01; C9 -0.85 1.67 5.12; C10 -1.52 0.45 5.46; H11 -2.58 0.25 5.32; C12 -0.55 -0.47 5.98; H13 -0.76 -1.48 6.34; C14 0.72 0.18 5.97; H15 1.66 -0.24 6.32; C16 0.54 1.49 5.43; H17 1.33 2.22 5.28; C18 1.75 -3.47 3.37; H19 1.74 -4.53 3.66; H20 2.53 -3.35 2.60; H21 2.02 -2.86 4.25; C22 0.38 -3.07 2.82; H23 -0.41 -3.25 3.57; H24 0.11 -3.76 1.99; C25 0.28 -1.64 2.37; C26 1.40 -0.74 2.15; H27 2.39 -0.92 2.55; C28 0.85 0.62 1.97; H29 1.40 1.51 2.28; C30 -0.61 0.50 1.90; H31 -1.32 1.30 2.14; C32 -0.95 -0.93 2.08; H33 -1.93 -1.27 2.42; H34 -3.38 0.11 0.93; Ni(s) 1.58 -1.27 0.13; Ni(s) 0.34 0.89 0.07; Ni(s) -0.96 -1.34 0.06; Ni(s) -3.43 -1.31 0.00; Ni(s) -4.64 0.87 0.03; Ni(s) -2.15 0.89 0.05"}}, "notes": ["Ni(EtCp)2* is taken as it lands from the gas, with no full bond from its Ni to the slab. A form with one may be much lower, and may be the one in which it lands on another face.", "Whatever has over nine atoms other than H is in a wider cell than the rest. Each energy is taken against its own cell's clean slab."], "run_times": ["a search for a fragment's poses with the learned potential PET-MAD (133 atoms): 2,080 s on 16 vCPUs (AMD EPYC).", "a search for a step's saddles with the learned potential PET-MAD (134 atoms): 6,602 s on 16 vCPUs (AMD EPYC).", "rev-vdW-DF2 search for a saddle and its ends in our DFT code, with the learned potential PET-MAD choosing the steps (134 atoms): 26,094 s on 16 vCPUs (Intel Xeon).", "rev-vdW-DF2 relaxation of a slab in our DFT code (100 atoms): 535 s on 16 vCPUs (Intel Xeon).", "rev-vdW-DF2 single point on a slab in our DFT code, with a search for lower electronic states, 3 runs (100 to 134 atoms): 339 to 1,012 s each on 16 vCPUs (AMD EPYC, Intel Xeon).", "r²SCAN+rVV10 single point on a slab in our DFT code, with a search for lower electronic states, 2 runs (100 to 134 atoms): 732 to 864 s each on 16 vCPUs (AMD EPYC, Intel Xeon).", "optB88-vdW single point on a slab in our DFT code, with a search for lower electronic states, 2 runs (100 to 134 atoms): 526 to 751 s each on 16 vCPUs (Intel Xeon).", "RPBE single point on a slab in our DFT code, with a search for lower electronic states, 2 runs (100 to 134 atoms): 389 to 602 s each on 16 vCPUs (Intel Xeon).", "searches for saddles and their ends with a learned potential, and not DFT (134 atoms): 22 s on one shared H100.", "rev-vdW-DF2 relaxation of a held top in our DFT code, with the learned potential PET-MAD choosing the steps (134 atoms): 431 s on 16 vCPUs (Intel Xeon).", "rev-vdW-DF2 force constants of an adsorbate by finite differences in our DFT code, 6 runs (134 atoms): 1,593 to 3,415 s each on 16 vCPUs (AMD EPYC, Intel Xeon)."]}